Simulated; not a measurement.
{"material": "amorphous Ga₅₀Si₃₀W₂₀ oxide", "nominal_atomic_percent": {"Ga": 16.95, "O": 66.1, "Si": 10.17, "W": 6.78}, "how_its_cells_were_made": "The learned potential PET-MAD-S 1.6 cooled 6 melts of about 100 atoms (starting temperature 3500 to 4100 K) at 77 to 91 K/ps, with its pressure corrected to DFT's, to 45% of their starting temperature, and then to 300 K in a few ps. VASP, in r²SCAN+rVV10 without spin, then relaxed each glass's atoms and volume at 0 K. Springs kept the hot anions from pairing. So fast a quench leaves more disorder than a real glass has, and the composition may really crystallise or unmix.", "cell": "Number 5 of 6. One cell's values scatter about the glass's.", "atoms_in_the_cell": {"Ga": 16, "O": 65, "Si": 10, "W": 7}, "structure": {"method": "A learned potential's quench, last relaxed in r²SCAN+rVV10 by our DFT code.", "cubic_cell_side_angstrom": 11.284, "positions_angstrom": {"Ga": [[10.92, 6.02, 2.47], [6.24, 8.62, 1.08], [4.71, 7.78, 3.52], [3.6, 0.55, 7.54], [9.93, 2.78, 9.33], [9.89, 8.88, 0.62], [4.45, 9.67, 5.57], [8.77, 8.1, 6.45], [8.5, 6.69, 1.45], [10.97, 2.55, 2.8], [3.27, 1.66, 3.11], [8.83, 4.79, 4.02], [10.34, 3.25, 6.53], [5.73, 6.81, 6.77], [1.06, 7.44, 10.34], [8.33, 5.13, 7.55]], "O": [[7.68, 5.35, 0.58], [3.14, 8.72, 4.17], [10.33, 7.13, 5.96], [0.33, 4.61, 6.96], [2.61, 4.45, 5.31], [3.74, 2.28, 6.61], [9.03, 6.41, 3.2], [0.99, 5.08, 1.46], [5.69, 10.33, 1.07], [4.4, 3.06, 3.67], [7.83, 9.05, 5.31], [11.02, 2.28, 5.12], [1.84, 5.71, 10.35], [9.08, 10.24, 10.25], [5.33, 0.55, 7.98], [10.31, 6.98, 0.98], [3.08, 10.21, 0.9], [4.26, 7.94, 1.67], [8.1, 8.38, 0.94], [4.11, 1.22, 1.63], [10.86, 4.13, 10.25], [9.83, 6.07, 8.3], [10.35, 4.27, 3.05], [2.2, 0.94, 8.65], [4.73, 5.91, 3.63], [9.43, 8.98, 7.9], [7.58, 6.65, 6.74], [5.2, 4.98, 6.45], [2.84, 0.55, 4.52], [6.44, 8.4, 3.05], [10.81, 8.58, 10.26], [0.41, 2.48, 0.97], [9.59, 1.43, 2.75], [1.48, 2.24, 3.34], [9.03, 4.44, 5.77], [8.99, 3.43, 7.94], [3.66, 8.36, 10.36], [6.54, 3.24, 10.58], [4.99, 7.31, 8.32], [4.56, 0.39, 10.47], [8.05, 0.34, 0.95], [2.56, 3.42, 10.62], [0.95, 7.32, 8.5], [7.12, 4.22, 3.49], [10.2, 10.28, 1.67], [0.56, 9.22, 5.4], [11.22, 10.77, 8.81], [5.82, 9.6, 9.38], [7.15, 0.58, 9.75], [5.08, 7.89, 5.46], [0.75, 7.09, 3.44], [9.5, 1.57, 10.5], [5.27, 4.52, 1.28], [2.88, 4.57, 8.2], [11.12, 2.06, 8.06], [1.73, 6.83, 6.12], [1.67, 8.01, 0.65], [8.06, 10.6, 3.28], [0.87, 0.3, 6.52], [4.55, 5.17, 10.13], [7.15, 5.32, 9.05], [0.19, 11.08, 3.83], [3.34, 10.21, 6.8], [5.69, 10.43, 4.51], [6.02, 7.42, 10.86]], "Si": [[3.16, 8.61, 0.64], [0.73, 0.69, 8.1], [7.04, 9.64, 4.06], [10.13, 9.64, 9.16], [3.05, 4.79, 9.8], [5.14, 8.15, 9.67], [4.38, 11.2, 0.73], [8.42, 0.41, 10.69], [5.71, 11.23, 9.4], [9.05, 0.02, 2.21]], "W": [[1.54, 7.98, 4.78], [6.39, 4.92, 10.62], [5.4, 4.39, 3.01], [0.94, 3.92, 0.12], [0.0, 6.34, 7.3], [3.64, 4.05, 6.6], [1.03, 0.89, 4.8]]}}, "density": {"method": "The volume that VASP's r²SCAN+rVV10 gave after the learned potential's quench.", "known_error": "It was 4% from the measured density (root mean square) in 45 oxide glasses and dense films.", "g_per_cm3": 4.3}, "thermal_conductivity": {"method": "Calculated by the harmonic theory of Allen and Feldman, in r²SCAN+rVV10 without spin, by our plane-wave PAW DFT code. That relaxed the cell's atoms again at its volume, to 0.003 eV/Å, and found its force constants by perturbation theory, at 500 eV and Γ. They were interpolated to 4×4×4 wavevectors, with the long-ranged forces of the Born charges. A mode's diffusivity sums its couplings to the others by the heat flux, and we gave that sum's delta function a Gaussian's standard deviation of 1.2 meV, which is four spacings of the lower half of the modes. The modes have Bose–Einstein statistics, and the structure is frozen at every temperature. Anharmonicity, the long free paths of sound waves, any electrons' heat and a film's interfaces are left out.", "known_error": "It usually reads low, and it failed its check on films. For about 55 bulk oxide glasses at room temperature, it gave a median 0.8 of the measured value, and 0.65 to 1.1 for eight in ten. About a quarter of those were measured as diffusivities, which we multiplied by our own heat capacities. For 19 oxide and nitride films the median was 0.8 too, but that range was 0.5 to 1.6, and it predicted the changes between one laboratory's films no better than assuming none. In–Zn and In–Ga–Zn oxides read 0.45 to 0.75, and no oxide of Hf or Zr could be checked. Other temperatures are nearly unchecked, and the cold values can be much lower still, as Si₃N₄'s was at 100 K.", "at_300_k_w_per_m_k": 0.577, "along_x_y_and_z_at_300_k_w_per_m_k": [0.556, 0.55, 0.626], "by_temperature_w_per_m_k": {"100 K": 0.353, "150 K": 0.449, "200 K": 0.508, "250 K": 0.548, "300 K": 0.577, "400 K": 0.617, "500 K": 0.641, "600 K": 0.657}}, "dielectric_response": {"method": "Perturbation theory in r²SCAN+rVV10 by our DFT code, on a shifted 2×2×2 mesh, with the ions' part from the harmonic modes at Γ. One soft mode can dominate that part in a cell.", "known_error": "These weren't themselves checked against measurements. In 356 oxide cells both constants were a median 2% above those of a method in VASP, whose static constant erred by about 25% against measured oxides. That one was 1.6 to 1.8 times too high for five of nine films with much La or Zr, and only 0.4 to 0.6 of the four highest measured constants, those of Nb₂O₅, SrTa₂O₆, LaLuO₃ and a bismuth borate.", "electronic_dielectric_constant": 2.86, "static_dielectric_constant": 7.53, "mean_born_charges_e": {"Ga": 2.99, "O": -1.73, "Si": 3.42, "W": 4.34}}, "run_times": ["r²SCAN+rVV10 relaxation, perturbation theory with a field and Allen–Feldman sums in our DFT code (98 atoms): 549 s on 16 vCPUs (AMD EPYC)."]}